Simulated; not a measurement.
{"formula": "Ba2Cu(PO4)2", "space_group": "C2/m", "property": "magnetic ground state among collinear orders", "method": {"name": "r²SCAN", "program": "dft", "known_error": "On insulators without a U in our tests, it told rightly whether a magnet has a net moment or is an antiferromagnet in 124 of 135, missed measured ordered moments by 0.4 μB on average, and gave an order to 9 of 22 that really have none."}, "notes": ["The moments are spins alone, and a site's is that within a sphere whose radius is about 0.4 of its atom's shortest bond.", "A label such as O3 counts that element's sites, in the structure's order."], "caution": "Some of these results are doubtful; see the notes after them.", "values": {"magnetic_order": "antiferromagnetic", "kind_of_order_is_decided_in_this_method": true, "net_moment_μB_per_formula_unit": 0.0, "site_moments_μB": {"Cu": [0.68, -0.68], "O3": [0.05, -0.05]}, "list_of_orders": [{"order": "the ground state's order (spins opposed in all of the Cu–Cu pairs at 5.14 Å, half at 6.62 Å and none at 6.90 Å)", "energy_meV_per_magnetic_atom": -14.8}, {"order": "spins opposed in all of the Cu–Cu pairs at 5.14 Å, half at 6.62 Å and all at 6.90 Å", "energy_meV_per_magnetic_atom": -14.8}, {"order": "spins opposed in none of the Cu–Cu pairs at 5.14 Å, all at 6.62 Å and none at 6.90 Å", "energy_meV_per_magnetic_atom": -0.2}, {"order": "spins opposed in none of the Cu–Cu pairs at 5.14 Å, all at 6.62 Å and all at 6.90 Å", "energy_meV_per_magnetic_atom": -0.2}, {"order": "parallel spins", "energy_meV_per_magnetic_atom": 0}]}, "structure": {"cell": {"a": 12.2, "b": 5.144, "c": 6.895, "beta": 105.63}, "sites": [["Ba", "4i", 0.3262, 0, 0.2853], ["Cu", "2a", 0, 0, 0], ["P", "4i", 0.3673, 0, 0.7985], ["O", "4i", 0.2455, 0, 0.6582], ["O", "4i", 0.4538, 0, 0.6767], ["O", "8j", 0.1216, 0.2559, 0.0626]], "relaxed_in": "r²SCAN", "starting_structure": "a calculated one from the Materials Project"}, "ground_state": {"method": "r²SCAN", "program": "dft", "energy_above_hull_meV_per_atom": 0}, "notes_on_the_results": {"notes": ["By their coarse meshes of k-points, the list's energies can be several meV off.", "Spins are opposed in all of the Cu–Cu pairs at 5.14 Å and in half at 6.62 Å. The spins form alternating (110) layers, 4.7 Å apart.", "This is the lowest state found from seven collinear starts. The list's distances and energies, per Cu, are from rougher runs with fewer k-points, on the structure relaxed from parallel spins. With the full k-points, and relaxed only where that promised a gain, this state lies 14.8 meV per Cu below parallel spins. The list leaves out further states, from 0.0 up.", "Without a U, the gap in r²SCAN of a compound with moments on an open d shell can be several times too narrow."]}}